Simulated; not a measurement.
{"molecule": "NbO(OMe)2", "what": "How dimethoxooxoniobium ionises, takes up an electron and breaks into ions, in the gas", "formula": "C2H6NbO3", "ligands": {"OMe": "methoxo"}, "about": "Each species is calculated as one molecule in vacuum, in its lowest form found. Molecules are chosen to fill series, and some have never been made.", "series": ["The ions of MO(OMe)2, in the gas", "The ions of Nb(O)X2, in the gas", "The ions of NbO(OMe)ₙ, in the gas", "Ions by the loss of O from MO(OMe)2, in the gas", "Ions by the loss of O from Nb(O)X2, in the gas", "Ions by the loss of O from NbO(OMe)ₙ, in the gas", "Ions by the loss of OMe from MO(OMe)2, in the gas", "Ions by the loss of X from Nb(O)X2, in the gas", "Ions by the loss of OMe from NbO(OMe)ₙ, in the gas"], "method": {"program": "PySCF 2.15.1, with density fitting. Our own code converges most of its orbitals, by direct minimisation, moves the atoms, and does some of its sums in a faster order.", "structures": "Relaxed in ωB97X-D3(BJ) and def2-TZVP (def2-SVP on C and H past 12 atoms), with core potentials beyond Kr, and with diffuse s and p functions for an anion. Differences of its forces gave the harmonic vibrations. Hirshfeld's charges and spins rest on spherical, spin-restricted Hartree–Fock atoms in their ground configurations, with fractional fillings.", "search": "A neutral's shapes, conformers and spins were searched with the learned potential OrbMol-v2, and then with DFT. Each ion was relaxed in its likely spins, first in def2-SVP, from the neutral's structure, from forms that the potential proposed and, with up to 8 atoms, from stretched and bent ones. It's the lowest form that any start reached, even if its bonds changed. Other isomers weren't searched for, and may lie lower.", "energies": "Differences of single points on those structures, with all electrons and scalar relativity (X2C), in x2c-TZVPPall with diffuse s, p and d functions (on H, x2c-TZVPall with a diffuse s). Each electronic state is the lowest found in ωB97X-D3(BJ), and the other methods start from it. Open shells are unrestricted, and so is a singlet where that was found to lower it. The main method is ωB97M-V, whose VV10 term is added after convergence, and B2GP-PLYP is a double hybrid. Each species has the spin that is lowest in ωB97M-V, unless all three other functionals put another lower. PBE0, and r²SCAN more so, tend to spread a hole or an extra electron too widely, which makes such ions too stable. An anion counts only if it holds its electron, in ωB97M-V and at its own structure, since the energy of one that doesn't depends on the basis.", "CCSD(T)": "On BHandHLYP's determinant of the same state, in x2c-QZVPPall with diffuse s to f functions (on H, x2c-TZVPPall with diffuse s and p). The empty orbitals are cut to the natural ones with fillings over about 10⁻⁴, and MP2 adds the rest. The valence is correlated, with the outer core of groups 1 to 12 and the filled d shell of groups 13 and 14. It isn't extrapolated to a complete basis.", "shared_terms": "Every method's value includes the same spin–orbit shift, from two-component X2C with Boettger's screening, in a split-valence basis, with 30% exact and 70% non-collinear Slater exchange, whose spin part is scaled where a transition metal's spin would otherwise change. In tests that scaling itself lowered a state by up to 0.14 eV (2% of an ionisation energy), and which states had it isn't recorded. The shift can also miss much of a degenerate level's lowering, which matters most in small radicals of heavy metals. Adiabatic values and thresholds are for 0 K, with the same unscaled zero-point energies. Vertical ones have none. An affinity is positive where the anion lies below the neutral.", "neutrals_whose_search_was_refined_in_PBE0-D3(BJ)_in_dft": ["NbO(OMe)2", "OCH3"]}, "checks_against_measurements": ["On 24 measured vertical ionisation energies of transition metals' compounds (d⁰ and d¹⁰ halides and oxides, metallocenes and two carbonyls), ωB97M-V is off by a mean of 0.22 eV (2.3%), which passes the limit of 5% that was set beforehand, as do its trends. It had no case like this one, so this counts as unchecked.", "On 23 measured adiabatic ionisation energies of transition metals' compounds (small oxides, carbonyls, Cp compounds and three monofluorides), ωB97M-V is off by a mean of 0.22 eV (2.9%), which passes the limit of 5% that was set beforehand, as do its trends. It had no case like this one, so this counts as unchecked.", "On 36 measured adiabatic electron affinities of transition metals' compounds (mostly oxides and carbonyls, with only two halides), ωB97M-V is off by a mean of 0.20 eV (9.8%), which passes the limit of 12% that was set beforehand, as do its trends. It had no case like this one, so this counts as unchecked.", "On 14 measured vertical detachment energies (two thirds of them of metal halides' closed-shell anions), ωB97M-V is off by a mean of 0.13 eV (2.7%), but that is too few to judge. It gave no value for 1 more. Its mean signed error is -2.0%, and its largest is 0.22 eV. Its differences between related molecules are 17% off, and 5 of the 5 that are clearly not zero have the right sign. The other methods' mean errors are PBE0-D3(BJ) 11.1% on 14, r²SCAN-D4 15.0% on 14, B2GP-PLYP-D3(BJ) 5.4% on 14, CCSD(T) 1.2% on 14.", "On 16 measured thresholds of dissociative ionisation (of halomethanes, three hydrides and three carbonyls), ωB97M-V is off by a mean of 0.25 eV (2.1%), which passes the limit of 3% that was set beforehand, as do its trends. It had no case like this one, so this counts as unchecked.", "Vertical affinities and the other thresholds have no check of their own."], "check_of_the_search": "120 of these molecules, of up to 25 atoms, were drawn at random and calculated again from other starts, with twice the search. Of 63 main-group ones, 59 kept their ionisation energies and adiabatic affinity within 0.05 eV (about 0.5% of an ionisation energy), and in 1 a value changed by over 0.2 eV or only one search found the ion. Of 57 with a transition metal, 54 kept their ionisation energies and adiabatic affinity within 0.05 eV (about 0.5% of an ionisation energy), and in none a value changed by over 0.2 eV or only one search found the ion.", "check_in_a_second_code": "Psi4 1.11 repeated ωB97M-V's single points for 56 small molecules drawn at random, from its own first guess and with no search for the electronic state. Of 99 adiabatic ionisation energies and affinities, 88 agree within 0.02 eV (about 0.2% of an ionisation energy, or 1% of an affinity), and 9 differ by over 0.1 eV. In 8 of those Psi4's total energies are the higher, as they would be if it stopped in a higher state. The median difference is 0.3 meV. ", "doubts": ["Some of these results are doubtful; see the notes after them."], "ionisation": {"vertical_ionisation_energy": {"eV": {"ωB97M-V": 7.47, "PBE0-D3(BJ)": 7.42, "r²SCAN-D4": 7.31, "B2GP-PLYP-D3(BJ)": 7.24, "CCSD(T)": 7.38}, "agreement": "They agree on its sign, and span 0.23 eV (3% of ωB97M-V's).", "of_which_eV": {"spin–orbit": 0.0}}, "adiabatic_ionisation_energy": {"eV": {"ωB97M-V": 7.16, "PBE0-D3(BJ)": 7.09, "r²SCAN-D4": 7.0, "B2GP-PLYP-D3(BJ)": 6.96, "CCSD(T)": 7.09}, "agreement": "They agree on its sign, and span 0.20 eV (3% of ωB97M-V's).", "of_which_eV": {"zero-point": 0.04, "spin–orbit": 0.0}}, "the_ion's_relaxation_from_the_neutral's_structure_in_ωB97M-V_eV": -0.35, "the_orbital_that_is_emptied_in_ωB97M-V": {"percent_on": {"Nb 4d": 61, "Nb 5s": 25, "O 2p": 9, "beyond the free atoms' filled and partly filled shells": 5}, "rms_radius_Å": 1.5, "without_that_electron_it_is_a": "singlet"}}, "attachment": {"vertical_electron_affinity": {"eV": {"ωB97M-V": 0.7, "PBE0-D3(BJ)": 0.59, "r²SCAN-D4": 0.53, "B2GP-PLYP-D3(BJ)": 0.67, "CCSD(T)": 0.77}, "agreement": "They agree on its sign, and span 0.24 eV (34% of ωB97M-V's).", "of_which_eV": {"spin–orbit": 0.0}}, "adiabatic_electron_affinity": {"eV": {"ωB97M-V": 0.88, "PBE0-D3(BJ)": 0.73, "r²SCAN-D4": 0.68, "B2GP-PLYP-D3(BJ)": 0.82, "CCSD(T)": 0.94}, "agreement": "They agree on its sign, and span 0.26 eV (30% of ωB97M-V's).", "of_which_eV": {"zero-point": 0.05, "spin–orbit": 0.0}}, "anion's_vertical_detachment_energy": {"eV": {"ωB97M-V": 0.95, "PBE0-D3(BJ)": 0.8, "r²SCAN-D4": 0.72, "B2GP-PLYP-D3(BJ)": 0.87, "CCSD(T)": 0.98}, "agreement": "They agree on its sign, and span 0.26 eV (27% of ωB97M-V's).", "of_which_eV": {"spin–orbit": 0.0}}, "the_ion's_relaxation_from_the_neutral's_structure_in_ωB97M-V_eV": -0.12, "the_extra_electron's_orbital_in_the_relaxed_anion_in_ωB97M-V": {"percent_on": {"Nb 4d": 57, "Nb 5s": 37}, "rms_radius_Å": 1.9, "without_that_electron_it_is_a": "doublet"}}, "breaking": {"a_threshold_is": "The least energy that an electron has to bring, for two parts at rest in their lowest forms. An ion can appear later than that, since no barrier or rate of breaking is calculated, and attachment happens only at the molecule's resonances, which aren't calculated either. A negative threshold means that the step gives out energy. To break a bond into neutrals or an ion pair, an electron usually has to excite the molecule first, which can take several eV more than the energy given. Only the breaks that are listed were calculated, and another, such as one within a ligand or the loss of H2 or HX, may need less.", "breaks": [{"parts": [{"species": "Nb(OMe)2", "name": "dimethoxoniobium", "spins": {"Nb(OMe)2": "quartet", "Nb(OMe)2⁺": "triplet", "Nb(OMe)2⁻": "triplet"}, "in_ωB97M-V_eV": {"adiabatic ionisation energy": 6.58, "adiabatic electron affinity": 0.57}}, {"species": "O", "name": "oxygen atom", "spins": {"O": "triplet", "O⁺": "quartet", "O⁻": "doublet"}, "in_ωB97M-V_eV": {"adiabatic ionisation energy": 13.79, "adiabatic electron affinity": 1.47}}], "thresholds": [{"bond dissociation energy at 0 K": "NbO(OMe)2 → Nb(OMe)2 + O", "eV": {"ωB97M-V": 7.13, "PBE0-D3(BJ)": 6.97, "r²SCAN-D4": 7.3, "B2GP-PLYP-D3(BJ)": 7.35, "CCSD(T)": 7.3}, "agreement": "They agree on its sign, and span 0.38 eV (5% of ωB97M-V's).", "of_which_eV": {"zero-point": -0.09, "spin–orbit": 0.0}}, {"dissociative ionisation": "e⁻ + NbO(OMe)2 → Nb(OMe)2⁺ + O + 2 e⁻", "eV": {"ωB97M-V": 13.71, "PBE0-D3(BJ)": 13.73, "r²SCAN-D4": 14.27, "B2GP-PLYP-D3(BJ)": 14.02, "CCSD(T)": 14.1}, "agreement": "They agree on its sign, and span 0.56 eV (4% of ωB97M-V's).", "of_which_eV": {"zero-point": -0.06, "spin–orbit": 0.0}, "dissociation_energy_of_NbO(OMe)2⁺_into_these_in_ωB97M-V_eV": 6.55}, {"dissociative ionisation": "e⁻ + NbO(OMe)2 → Nb(OMe)2 + O⁺ + 2 e⁻", "eV": {"ωB97M-V": 20.92, "PBE0-D3(BJ)": 20.8, "r²SCAN-D4": 20.99, "B2GP-PLYP-D3(BJ)": 21.0, "CCSD(T)": 20.8}, "agreement": "They agree on its sign, and span 0.20 eV (1% of ωB97M-V's).", "of_which_eV": {"zero-point": -0.09, "spin–orbit": 0.0}, "dissociation_energy_of_NbO(OMe)2⁺_into_these_in_ωB97M-V_eV": 13.76}, {"dissociative attachment": "e⁻ + NbO(OMe)2 → Nb(OMe)2⁻ + O", "eV": {"ωB97M-V": 6.56, "PBE0-D3(BJ)": 6.66, "r²SCAN-D4": 7.05, "B2GP-PLYP-D3(BJ)": 6.95, "CCSD(T)": 6.76}, "agreement": "They agree on its sign, and span 0.49 eV (7% of ωB97M-V's).", "of_which_eV": {"zero-point": -0.12, "spin–orbit": 0.0}, "dissociation_energy_of_NbO(OMe)2⁻_into_these_in_ωB97M-V_eV": 7.44}, {"dissociative attachment": "e⁻ + NbO(OMe)2 → Nb(OMe)2 + O⁻", "eV": {"ωB97M-V": 5.66, "PBE0-D3(BJ)": 5.6, "r²SCAN-D4": 5.81, "B2GP-PLYP-D3(BJ)": 5.98, "CCSD(T)": 5.91}, "agreement": "They agree on its sign, and span 0.38 eV (7% of ωB97M-V's).", "of_which_eV": {"zero-point": -0.09, "spin–orbit": 0.0}, "dissociation_energy_of_NbO(OMe)2⁻_into_these_in_ωB97M-V_eV": 6.54}, {"ion pair": "e⁻ + NbO(OMe)2 → Nb(OMe)2⁺ + O⁻ + e⁻", "eV": {"ωB97M-V": 12.24, "PBE0-D3(BJ)": 12.36, "r²SCAN-D4": 12.78, "B2GP-PLYP-D3(BJ)": 12.64, "CCSD(T)": 12.71}, "agreement": "They agree on its sign, and span 0.54 eV (4% of ωB97M-V's).", "of_which_eV": {"zero-point": -0.06, "spin–orbit": 0.0}}]}, {"parts": [{"species": "NbO(OMe)", "name": "methoxooxoniobium", "spins": {"NbO(OMe)": "triplet", "NbO(OMe)⁺": "doublet", "NbO(OMe)⁻": "quartet"}, "in_ωB97M-V_eV": {"adiabatic ionisation energy": 6.97, "adiabatic electron affinity": 1.05}}, {"species": "OCH3", "name": "methoxy radical", "spins": {"OCH3": "doublet", "OCH3⁺": "singlet", "OCH3⁻": "singlet"}, "in_ωB97M-V_eV": {"adiabatic ionisation energy, to OCH3⁺ (rearranged)": 7.17, "adiabatic electron affinity": 1.46}, "notes": ["OCH3⁺ has 1 stretched or broken C–H bond (1.89 Å) and 1 new O–H contact at a bonding distance (0.98 Å).", "In the search's def2-SVP, the lowest form with the neutral's bonds is a triplet 3.5 eV higher, which may not be a minimum."]}], "thresholds": [{"bond dissociation energy at 0 K": "NbO(OMe)2 → NbO(OMe) + OCH3", "eV": {"ωB97M-V": 4.85, "PBE0-D3(BJ)": 4.69, "r²SCAN-D4": 4.72, "B2GP-PLYP-D3(BJ)": 4.99, "CCSD(T)": 5.03}, "agreement": "They agree on its sign, and span 0.34 eV (7% of ωB97M-V's).", "of_which_eV": {"zero-point": -0.15, "spin–orbit": -0.01}}, {"dissociative ionisation": "e⁻ + NbO(OMe)2 → NbO(OMe)⁺ + OCH3 + 2 e⁻", "eV": {"ωB97M-V": 11.82, "PBE0-D3(BJ)": 11.68, "r²SCAN-D4": 11.65, "B2GP-PLYP-D3(BJ)": 11.81, "CCSD(T)": 11.91}, "agreement": "They agree on its sign, and span 0.26 eV (2% of ωB97M-V's).", "of_which_eV": {"zero-point": -0.13, "spin–orbit": 0.0}, "dissociation_energy_of_NbO(OMe)2⁺_into_these_in_ωB97M-V_eV": 4.66}, {"dissociative ionisation": "e⁻ + NbO(OMe)2 → NbO(OMe) + OCH3⁺ (rearranged) + 2 e⁻", "eV": {"ωB97M-V": 12.02, "PBE0-D3(BJ)": 12.06, "r²SCAN-D4": 12.16, "B2GP-PLYP-D3(BJ)": 12.16, "CCSD(T)": 12.18}, "agreement": "They agree on its sign, and span 0.16 eV (1% of ωB97M-V's).", "of_which_eV": {"zero-point": -0.03, "spin–orbit": -0.01}, "dissociation_energy_of_NbO(OMe)2⁺_into_these_in_ωB97M-V_eV": 4.86}, {"dissociative attachment": "e⁻ + NbO(OMe)2 → NbO(OMe)⁻ + OCH3", "eV": {"ωB97M-V": 3.79, "PBE0-D3(BJ)": 3.61, "r²SCAN-D4": 3.68, "B2GP-PLYP-D3(BJ)": 4.04, "CCSD(T)": 3.95}, "agreement": "They agree on its sign, and span 0.43 eV (11% of ωB97M-V's).", "of_which_eV": {"zero-point": -0.19, "spin–orbit": 0.0}, "dissociation_energy_of_NbO(OMe)2⁻_into_these_in_ωB97M-V_eV": 4.67}, {"dissociative attachment": "e⁻ + NbO(OMe)2 → NbO(OMe) + OCH3⁻", "eV": {"ωB97M-V": 3.38, "PBE0-D3(BJ)": 3.32, "r²SCAN-D4": 3.33, "B2GP-PLYP-D3(BJ)": 3.49, "CCSD(T)": 3.49}, "agreement": "They agree on its sign, and span 0.17 eV (5% of ωB97M-V's).", "of_which_eV": {"zero-point": -0.18, "spin–orbit": -0.01}, "dissociation_energy_of_NbO(OMe)2⁻_into_these_in_ωB97M-V_eV": 4.26}, {"ion pair": "e⁻ + NbO(OMe)2 → NbO(OMe)⁺ + OCH3⁻ + e⁻", "eV": {"ωB97M-V": 10.35, "PBE0-D3(BJ)": 10.31, "r²SCAN-D4": 10.27, "B2GP-PLYP-D3(BJ)": 10.31, "CCSD(T)": 10.37}, "agreement": "They agree on its sign, and span 0.10 eV (1% of ωB97M-V's).", "of_which_eV": {"zero-point": -0.16, "spin–orbit": 0.0}}]}], "notes": ["In ωB97M-V the lowest dissociative ionisation here is e⁻ + NbO(OMe)2 → NbO(OMe)⁺ + OCH3 + 2 e⁻, at 11.82 eV. It's the lowest in the other methods too.", "In ωB97M-V the lowest dissociative attachment here is e⁻ + NbO(OMe)2 → NbO(OMe) + OCH3⁻, at 3.38 eV. It's the lowest in the other methods too."]}, "structures": [{"species": "NbO(OMe)2", "spin": "doublet", "⟨S²⟩_in_ωB97M-V": 0.75, "in_ωB97X-D3(BJ)": {"parts": [{"part": "Nb", "count": 1, "Hirshfeld_charge_e": 0.84, "Hirshfeld_spin": 0.96}, {"part": "O", "count": 1, "distances_Å": {"Nb–O": 1.702}, "Hirshfeld_charge_e": -0.45, "Hirshfeld_spin": 0.01}, {"part": "OMe", "count": 2, "distances_Å": {"Nb–O": 1.891}, "Hirshfeld_charge_e": -0.2, "Hirshfeld_spin": 0.01}], "angles_degrees": {"O–Nb–O": [116, 123]}, "zero_point_energy_eV": 2.354, "atoms_Å": "Nb 0.000 0.000 0.000; O -0.504 1.575 -0.403; C -1.328 -0.533 2.859; O -0.546 -0.635 1.695; H -0.709 -0.757 3.732; H -2.149 -1.255 2.817; H -1.743 0.474 2.964; C 0.253 -1.409 -2.844; O 0.329 -1.151 -1.464; H -0.523 -2.155 -3.039; H 1.212 -1.804 -3.192; H 0.021 -0.496 -3.400"}}, {"species": "NbO(OMe)2⁺", "spin": "singlet", "spins_relaxed": ["singlet", "triplet"], "starts_relaxed": {"by the learned potential": 30, "by DFT": 3}, "in_ωB97X-D3(BJ)": {"parts": [{"part": "Nb", "count": 1, "Hirshfeld_charge_e": 1.32}, {"part": "O", "count": 1, "distances_Å": {"Nb–O": 1.669}, "Hirshfeld_charge_e": -0.31}, {"part": "OMe", "count": 2, "distances_Å": {"Nb–O": 1.823}, "Hirshfeld_charge_e": 0.0}], "angles_degrees": {"O–Nb–O": [107, 111]}, "zero_point_energy_eV": 2.394, "atoms_Å": "Nb 0.000 0.000 0.000; O -1.426 0.677 -0.540; C -1.313 -1.191 2.587; O -0.342 -0.789 1.607; H -0.946 -0.876 3.563; H -1.398 -2.277 2.552; H -2.269 -0.717 2.363; C 0.200 -1.950 -2.441; O 0.522 -1.226 -1.243; H 0.034 -2.992 -2.171; H 1.052 -1.869 -3.116; H -0.693 -1.518 -2.894"}}, {"species": "NbO(OMe)2⁻", "spin": "singlet", "spins_relaxed": ["singlet", "triplet"], "electronic_energies_of_other_low_spins_over_this_one_eV": {"triplet": {"ωB97M-V": 0.45, "PBE0-D3(BJ)": 0.29, "r²SCAN-D4": 0.3, "B2GP-PLYP-D3(BJ)": 0.55}}, "starts_relaxed": {"by the learned potential": 52, "by DFT": 4}, "in_ωB97X-D3(BJ)": {"parts": [{"part": "Nb", "count": 1, "Hirshfeld_charge_e": 0.28}, {"part": "O", "count": 1, "distances_Å": {"Nb–O": 1.729}, "Hirshfeld_charge_e": -0.55}, {"part": "OMe", "count": 2, "distances_Å": {"Nb–O": 1.946}, "Hirshfeld_charge_e": -0.37}], "angles_degrees": {"O–Nb–O": [117, 126]}, "zero_point_energy_eV": 2.305, "atoms_Å": "Nb 0.000 0.000 0.000; O -0.146 1.700 -0.281; C -0.782 -0.196 3.059; O -0.392 -0.627 1.800; H -0.025 -0.464 3.812; H -1.731 -0.670 3.354; H -0.925 0.893 3.101; C 0.840 -1.080 -2.863; O 0.518 -1.102 -1.516; H 0.122 -1.681 -3.444; H 1.843 -1.504 -3.030; H 0.835 -0.062 -3.277"}}], "notes_on_the_results": {"doubts": ["ωB97M-V is 0.46 eV from CCSD(T) for e⁻ + NbO(OMe)2 → Nb(OMe)2⁺ + O⁻ + e⁻ (and over 0.35 eV for 1 more threshold), so the main value is unsure.", "CCSD(T) is unsure, since its triples move it by 0.67 eV for e⁻ + NbO(OMe)2 → Nb(OMe)2 + O⁺ + 2 e⁻ (and over 0.6 eV for 1 more threshold).", "In the reference determinant of B2GP-PLYP-D3(BJ), Nb(OMe)2⁻ is a mixture of spins (⟨S²⟩ is 2.31, against 2.00 for a pure triplet), which makes B2GP-PLYP-D3(BJ) less sure.", "The doublet of NbO(OMe)⁻ lies too close to its quartet to be sure of its spin."]}, "run_times": ["ωB97X-D3(BJ) relaxations of a neutral species, with its vibrations, and its single points in four functionals and with spin–orbit coupling, and its ions at that structure, its Hartree–Fock orbitals and its dipole in small fields, in PySCF, 2 runs (11 to 12 atoms): 637 to 1,280 s each on 8 vCPUs (AMD EPYC).", "CCSD(T) in a quadruple-zeta basis, in PySCF, 12 runs (11 to 12 atoms): 451 to 6,243 s each on 16 vCPUs (AMD EPYC, Intel Xeon).", "search over the ions' shapes, conformers and spins, with the learned potential OrbMol-v2, 4 runs (5 to 12 atoms): 33 to 79 s each on 4 vCPUs (AMD EPYC).", "ωB97X-D3(BJ) relaxations of a cation, with its vibrations, and its single points in four functionals and with spin–orbit coupling, in PySCF, 2 runs (11 to 12 atoms): 700 to 774 s each on 8 vCPUs (AMD EPYC, Intel Xeon).", "ωB97X-D3(BJ) relaxations of an anion, with its vibrations, and its single points in four functionals and with spin–orbit coupling, in PySCF, 2 runs (11 to 12 atoms): 780 to 1,442 s each on 8 vCPUs (AMD EPYC).", "search over shapes, conformers and spins, with the learned potential OrbMol-v2, 2 runs (7 to 11 atoms): 27 to 34 s each on 4 vCPUs (AMD EPYC).", "ωB97X-D3(BJ) relaxations of a neutral species, with its vibrations, and its single points in four functionals and with spin–orbit coupling, and its ions at that structure, its Hartree–Fock orbitals and its dipole in small fields, in PySCF, 3 runs (1 to 7 atoms): 36 to 812 s each on 4 vCPUs (AMD EPYC).", "CCSD(T) in a quadruple-zeta basis, in PySCF, 6 runs (1 to 5 atoms): 5 to 30 s each on 4 vCPUs (AMD EPYC).", "ωB97X-D3(BJ) relaxations of a cation, with its vibrations, and its single points in four functionals and with spin–orbit coupling, in PySCF, 3 runs (1 to 7 atoms): 7 to 488 s each on 4 vCPUs (AMD EPYC).", "ωB97X-D3(BJ) relaxations of an anion, with its vibrations, and its single points in four functionals and with spin–orbit coupling, in PySCF, 3 runs (1 to 7 atoms): 10 to 1,182 s each on 4 vCPUs (AMD EPYC).", "CCSD(T) in a quadruple-zeta basis, in PySCF, 6 runs (7 atoms): 290 to 1,179 s each on 8 vCPUs (AMD EPYC, Intel Xeon)."]}